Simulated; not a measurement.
{"material": "amorphous Zr₅₃Hf₂₆La₂₁ oxide", "family": "amorphous high-κ oxides", "design": {"base": "Zr", "second": "La", "second_percent": 21, "third": "Hf", "third_percent": 26, "fourth": null, "fourth_percent": 0, "nitrogen": 0}, "nominal_atomic_percent": {"Hf": 8.98, "La": 7.25, "O": 65.46, "Zr": 18.31}, "method": "One cell of this glass, which learned potentials quenched from the melt and DFT then relaxed. One cell's values scatter about the glass's. Springs kept the hot anions from pairing. So fast a quench leaves more disorder than a real glass has, and the composition may really crystallise or unmix. VASP then calculated the cells in r²SCAN+rVV10 at one k-point, without spin. A cell counts as relaxed if no force is over 0.15 eV/Å. A learned potential proposes how the ions follow a strain or a field, and directions in which it slides are pinned. That can leave one cell's modulus a fifth too high. The moduli are Voigt's averages, an upper bound. Neighbours are counted within 1.32 times the cation's usual distance to its three nearest anions, and their means are over the cations. The mean bond length averages each kind of bond's median. The formation energy is from the elements' crystals and molecules, whose runs had their own cutoff and k-meshes, with no correction. The electrons' responses are plain r²SCAN's. The spectrum is of independent electrons on a finer mesh, with the empty bands raised by HSE06's shift. Tauc's line is fitted where α is 30,000 to 200,000 per cm, and no gap is given where it ends well below the cells' lowest transitions. The index is at 633 nm, from ε∞ in a finite field, with that spectrum's dispersion.", "check_against_measurements": {"summary": "Against measurements on dense films and bulk glasses of oxides and oxynitrides, this method's mean error, and its root-mean-square error in a change, were: density 1% low and 5% (45 cases); Young's modulus 18% low and 21% (29 cases); index 1% high and 3% (34 cases); dielectric constant κ 3% low and 37% (76 cases); Tauc gap 13% low and 23% (31 cases, and 1 with no value). Over amorphous materials of all sorts, they were 1% high and 2% for 50 bond lengths, and 1% high and 13% for 53 coordination numbers. No formation energy or thermal conductivity was compared.", "properties": {"density": {"bar": "met", "least_change_taken_as_resolved": "12%"}, "Young's modulus": {"bar": "missed, with an error in a change of 21% (23% among films), against a bar of 11% and 64% for predicting no change", "least_change_taken_as_resolved": "26%"}, "refractive index": {"bar": "missed, with an error in a change of 4.1% among films, against a bar of 3.5% and 19% for predicting no change", "least_change_taken_as_resolved": "7%"}, "dielectric constant κ": {"bar": "missed, with an error in a change of 37% (45% among films), against a bar of 15% and 90% for predicting no change", "least_change_taken_as_resolved": "57%"}, "Tauc gap": {"bar": "missed, with an error in a change of 23%, against a bar of 9% and 39% for predicting no change", "least_change_taken_as_resolved": "26%"}, "mean bond length": {"bar": "missed, with an error in a change of 2.7% among films, against a bar of 2% and 22% for predicting no change", "least_change_taken_as_resolved": "4%"}, "mean coordination number": {"bar": "missed, with an error in a change of 13% (15% among films), against a bar of 10% and 69% for predicting no change", "least_change_taken_as_resolved": "17%"}}}, "known_limit": "In the comparison with measurements, five of nine films with much La or Zr had a calculated κ of 1.6 to 1.8 times the measured one, though two of LaLuO₃ had a third too little. So a rise in κ that comes from adding either may not be real.", "atoms_in_the_cell": {"Hf": 9, "La": 8, "O": 68, "Zr": 19}, "density_g_per_cm3": 6.619, "youngs_modulus_gpa": 107.011, "mean_coordination": 6.583, "mean_bond_length_angstrom": 2.228, "formation_energy_ev_per_atom": -3.717, "static_dielectric_constant": 23.817, "refractive_index": 2.126, "tauc_gap_ev": 5.178, "bulk_modulus_gpa": 107.369, "shear_modulus_gpa": 40.113, "electronic_dielectric_constant": 4.376, "hse06_gap_between_levels_at_gamma_ev": 5.012, "failures": [], "structure_from_the_learned_potential": {"cubic_cell_side_angstrom": 11.186, "positions_angstrom": {"Hf": [[10.096, 10.724, 0.783], [4.69, 0.616, 5.105], [10.646, 6.083, 6.892], [2.802, 3.06, 2.624], [7.892, 3.935, 1.672], [1.818, 10.725, 7.35], [4.116, 2.827, 11.027], [8.256, 7.336, 1.383], [6.091, 5.815, 10.844]], "La": [[5.697, 5.501, 3.971], [7.313, 7.084, 7.199], [2.64, 5.972, 10.657], [0.405, 2.838, 6.16], [7.541, 10.176, 3.266], [9.051, 4.597, 9.502], [7.745, 2.612, 5.555], [2.396, 10.943, 0.053]], "O": [[6.758, 5.815, 1.612], [8.613, 0.397, 6.483], [2.516, 3.96, 0.794], [10.79, 8.011, 6.078], [5.67, 7.167, 5.686], [4.614, 7.03, 0.25], [5.962, 8.926, 8.427], [10.058, 4.157, 7.325], [3.164, 9.189, 6.925], [4.182, 2.028, 3.82], [4.569, 4.659, 10.105], [9.887, 3.435, 1.724], [5.769, 9.975, 5.542], [9.396, 9.574, 4.556], [4.951, 3.447, 1.7], [7.449, 7.483, 10.565], [2.666, 8.954, 1.347], [3.987, 3.989, 7.029], [4.764, 2.398, 9.02], [2.24, 8.265, 9.839], [0.142, 9.505, 10.865], [3.314, 10.279, 4.413], [1.804, 6.385, 1.818], [9.053, 6.262, 5.605], [2.935, 6.804, 5.399], [3.008, 1.062, 6.413], [7.968, 7.566, 3.377], [0.917, 4.034, 2.973], [3.355, 1.463, 1.368], [7.415, 2.826, 8.507], [9.467, 2.2, 10.01], [4.791, 9.609, 10.714], [0.878, 1.35, 8.077], [8.339, 9.18, 7.361], [0.687, 10.358, 2.022], [1.379, 1.455, 3.473], [3.023, 10.777, 8.936], [9.541, 0.416, 2.535], [7.349, 3.929, 3.573], [4.572, 7.75, 3.32], [6.543, 1.005, 3.998], [5.864, 1.263, 6.592], [1.134, 6.548, 8.128], [5.196, 10.615, 2.301], [9.72, 8.785, 1.627], [0.236, 1.104, 0.344], [6.885, 0.066, 9.149], [10.675, 6.454, 2.788], [3.365, 4.76, 3.696], [7.496, 1.975, 1.412], [0.911, 5.214, 5.628], [0.547, 10.906, 5.641], [8.272, 10.82, 11.134], [0.136, 4.222, 10.526], [0.184, 9.707, 8.075], [0.975, 8.348, 3.697], [1.71, 3.877, 7.975], [7.142, 3.91, 10.915], [2.427, 2.078, 10.055], [3.876, 6.732, 8.306], [5.54, 1.342, 0.027], [6.79, 5.586, 8.89], [6.564, 4.503, 6.287], [9.15, 5.56, 0.736], [0.229, 6.875, 11.142], [9.955, 2.463, 4.617], [9.775, 6.841, 8.579], [6.812, 8.873, 1.302]], "Zr": [[1.792, 5.975, 3.835], [6.764, 9.495, 10.383], [10.69, 2.01, 2.88], [5.824, 3.965, 8.088], [9.96, 9.939, 6.461], [9.83, 7.602, 4.263], [3.914, 8.78, 8.826], [4.251, 8.445, 5.216], [1.419, 10.45, 3.871], [11.173, 5.043, 1.272], [0.306, 2.319, 9.929], [2.708, 5.629, 7.106], [5.54, 1.49, 2.148], [6.91, 10.742, 7.226], [7.426, 1.683, 10.348], [0.233, 8.028, 9.374], [3.058, 2.339, 8.045], [4.645, 8.744, 1.574], [0.703, 8.223, 1.575]]}}, "structure_relaxed_by_dft": {"cubic_cell_side_angstrom": 11.159, "positions_angstrom": {"Hf": [[10.09, 10.72, 0.753], [4.686, 0.62, 5.091], [10.628, 6.027, 6.86], [2.79, 3.067, 2.627], [7.859, 3.93, 1.666], [1.81, 10.679, 7.315], [4.119, 2.814, 11.006], [8.215, 7.334, 1.364], [6.06, 5.802, 10.808]], "La": [[5.688, 5.488, 3.967], [7.302, 7.072, 7.202], [2.619, 5.949, 10.62], [0.465, 2.777, 6.088], [7.57, 10.202, 3.223], [9.029, 4.561, 9.455], [7.763, 2.628, 5.566], [2.396, 10.927, 0.047]], "O": [[6.727, 5.801, 1.601], [8.592, 0.396, 6.455], [2.515, 3.943, 0.788], [10.761, 7.966, 6.057], [5.687, 7.178, 5.649], [4.589, 7.03, 0.22], [5.94, 8.916, 8.415], [10.055, 4.096, 7.283], [3.143, 9.148, 6.911], [4.178, 2.05, 3.821], [4.549, 4.642, 10.07], [9.851, 3.442, 1.718], [5.737, 9.967, 5.564], [9.37, 9.542, 4.541], [4.961, 3.458, 1.689], [7.418, 7.472, 10.537], [2.651, 8.952, 1.362], [3.966, 3.942, 7.003], [4.777, 2.373, 9.018], [2.216, 8.249, 9.812], [0.139, 9.492, 10.821], [3.31, 10.255, 4.399], [1.809, 6.373, 1.8], [9.021, 6.219, 5.592], [2.935, 6.785, 5.407], [2.99, 1.053, 6.379], [7.924, 7.543, 3.361], [0.91, 4.033, 2.963], [3.354, 1.468, 1.382], [7.417, 2.823, 8.47], [9.456, 2.178, 9.993], [4.75, 9.599, 10.698], [0.889, 1.332, 8.044], [8.324, 9.167, 7.374], [0.674, 10.352, 2.009], [1.384, 1.481, 3.504], [3.015, 10.768, 8.899], [9.529, 0.412, 2.513], [7.343, 3.91, 3.569], [4.513, 7.701, 3.305], [6.536, 1.009, 4.006], [5.835, 1.286, 6.596], [1.129, 6.518, 8.116], [5.178, 10.592, 2.329], [9.683, 8.774, 1.617], [0.241, 1.138, 0.359], [6.857, 0.077, 9.135], [10.659, 6.445, 2.79], [3.359, 4.763, 3.679], [7.488, 1.958, 1.424], [0.949, 5.17, 5.633], [0.543, 10.891, 5.624], [8.246, 10.799, 11.118], [0.13, 4.226, 10.496], [0.177, 9.674, 8.048], [1.004, 8.328, 3.689], [1.721, 3.847, 8.029], [7.101, 3.88, 10.884], [2.431, 2.058, 10.045], [3.876, 6.706, 8.293], [5.527, 1.32, 0.045], [6.775, 5.566, 8.872], [6.537, 4.51, 6.276], [9.113, 5.558, 0.729], [0.206, 6.869, 11.116], [9.954, 2.437, 4.6], [9.733, 6.775, 8.537], [6.777, 8.862, 1.299]], "Zr": [[1.795, 5.989, 3.822], [6.73, 9.493, 10.36], [10.677, 2.01, 2.845], [5.804, 3.944, 8.067], [9.932, 9.916, 6.448], [9.774, 7.565, 4.252], [3.898, 8.754, 8.817], [4.237, 8.428, 5.202], [1.419, 10.427, 3.853], [11.131, 5.047, 1.265], [0.327, 2.337, 9.874], [2.7, 5.593, 7.098], [5.525, 1.497, 2.162], [6.888, 10.731, 7.212], [7.41, 1.679, 10.334], [0.211, 7.996, 9.341], [3.069, 2.294, 8.037], [4.628, 8.724, 1.584], [0.699, 8.215, 1.568]]}}, "run_times": ["melt and quench on the learned potential PET-MAD-S 1.6 (with VASP's single points, to correct its pressure), 6 runs (96 to 104 atoms): 6,571 to 11,717 s each on 4 vCPUs (AMD EPYC).", "r²SCAN+rVV10 relaxation in VASP, 6 runs (96 to 104 atoms): 499 to 1,305 s each on 16 vCPUs (AMD EPYC, Intel Xeon).", "r²SCAN response to a field in VASP, 4 runs (99 to 104 atoms): 2,224 to 5,062 s each on 16 vCPUs (AMD EPYC).", "r²SCAN+rVV10 force constants in VASP, 4 runs (99 to 104 atoms): 932 to 1,712 s each on 16 vCPUs (AMD EPYC, Intel Xeon).", "r²SCAN+rVV10 elastic constants in VASP, 6 runs (96 to 104 atoms): 1,156 to 2,658 s each on 16 vCPUs (AMD EPYC, Intel Xeon).", "HSE06 levels in VASP, 4 runs (99 to 104 atoms): 320 to 590 s each on 16 vCPUs (AMD EPYC, Intel Xeon).", "r²SCAN optical spectrum in VASP, 4 runs (99 to 104 atoms): 656 to 1,487 s each on 16 vCPUs (Intel Xeon)."]}